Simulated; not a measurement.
{"formula": "K4SnTe2Se2", "space_group": "Pnma", "property": "effective masses", "method": {"name": "r²SCAN+rVV10 without spin–orbit coupling or phonons, as the bare bands' conductivity masses, averaged over each edge's carriers at 300 K", "program": "The DFT code and BoltzTraP2 26.3.1", "known_error": "In our tests against HSE06 with spin–orbit coupling, r²SCAN's mean masses were 8% off for the electrons of 12 semiconductors and 13% off for the holes of nine, which were mostly too light."}, "notes": ["A carrier's mass is the harmonic mean over directions.", "The distance to the next band is the least at one k-point, among the states within 0.1 eV of the edge.", "Spin–orbit coupling on its heavy atoms can change the masses markedly.", "The remaining notes are on the crystal's structure and ground state.", "The gap in r²SCAN+rVV10 is typically 20 to 30% too narrow, by our tests.", "With spin–orbit coupling a gap in r²SCAN+rVV10 is usually too narrow, so it needn't be nearer the real one than the gap without."], "caution": "The crystal's structure or ground state is in some doubt; see the notes after the results.", "values": {"electron_mass_mₑ": 0.51, "electron_masses_by_direction_mₑ": {"along a": 0.51, "along c": 0.52, "along b": 0.52}, "electron_density_of_states_mass_mₑ": 0.46, "effective_density_of_conduction_states_at_300_K_per_cm3": 7.9e+18, "conduction_bottom_at": "Γ", "distance_to_the_next_conduction_band_eV": 0.11, "hole_mass_mₑ": 1.5, "hole_masses_by_direction_mₑ": {"along a": 0.82, "along b": 2.4, "along c": 3.1}, "hole_density_of_states_mass_mₑ": 1.4, "effective_density_of_valence_states_at_300_K_per_cm3": 4.2e+19, "valence_top_at": "Γ", "distance_to_the_next_valence_band_eV": 0.03}, "structure": {"cell": {"a": 14.754, "b": 10.618, "c": 8.433}, "sites": [["K", "4a", 0, 0, 0], ["K", "4c", 0.0671, 0.25, 0.4777], ["K", "8d", 0.2283, 0.5349, 0.6446], ["Sn", "4c", 0.3389, 0.25, 0.7643], ["Te", "4c", 0.1618, 0.25, 0.877], ["Te", "4c", 0.3325, 0.25, 0.4356], ["Se", "8d", 0.0822, 0.5536, 0.3564]], "relaxed_in": "r²SCAN+rVV10", "starting_structure": "a calculated one from the Materials Project"}, "ground_state": {"method": "r²SCAN+rVV10", "program": "dft", "energy_above_hull_meV_per_atom": 0, "magnetic_order": "none"}, "notes_on_the_results": {"notes": ["The remaining notes are on the crystal's structure and ground state.", "The ground state's band edges weren't searched for again with spin–orbit coupling, so its gap with that may be too wide."]}, "run_times": {"this_property": ["r²SCAN+rVV10 single point with band energies, 5 runs (36 atoms, 8 k-points): from 22 s (bands at 16 k-points) to 4.4 min (bands at 320 k-points) on 16 vCPUs (AMD EPYC), summing to 12 min.", "BoltzTraP2, band interpolation and Boltzmann transport (36 atoms, 18 bands, 292 irreducible k-points): 4 s on 4 vCPUs (AMD EPYC).", "Together these used 3.3 vCPU-hours."]}}